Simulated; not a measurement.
{"formula": "C9H9ClN4O", "space_group": "P-1", "property": "relaxed structure and formation energy", "method": {"name": "r²SCAN+rVV10", "program": "dft", "known_error": "On molecular and organic crystals with hydrogen in our tests, none with a Hubbard U, it put 14 formation energies 0.1 eV per atom below their measured enthalpies, and made volumes 5% too small, on average. Its competing phases and elements may have used any of our builds. Put on one zero, their energies agreed within 0.13 meV per atom in nine of ten, but about one magnetic run in fifty ended in another state."}, "notes": ["The hull is built from a list of measured and predicted phases of these elements, in the same method. Most of those were relaxed by a learned potential and then loosely by DFT, which in a few left the potential's cell as it was.", "The formation energy leaves out zero-point energy, which matters with so much hydrogen, and in our tests those of compounds rich in N–H bonds lay 0.06 to 0.19 eV per atom below their measured enthalpies.", "The cohesive energy is relative to free atoms, and not to free molecules.", "An organic compound can lie far above the hull and still keep, since its bonds change only over high barriers.", "The groups are judged by their atoms' distances, and leave out bonds to metals.", "A label such as C1 counts that element's sites, in the structure's order.", "The formation energy is relative to graphite, H₂ molecules, O₂ molecules, N₂ molecules and Cl₂ molecules.", "Our list of phases has no other structure of this formula, so none was compared.", "In a crystal of molecules, the gap in r²SCAN+rVV10 was typically 35 to 45% narrower than by G₀W₀ in our tests."], "values": {"formation_energy_eV_per_atom": -0.104, "energy_above_hull_meV_per_atom": 288, "cohesive_energy_eV_per_atom": 4.84, "band_gap_eV": 3.63, "gap_is_direct": false, "least_direct_gap_eV": 3.66, "density_g_per_cm3": 1.63, "volume_Å3_per_atom": 9.55, "magnetic_order": "none", "covalent_groups_of_non_metals_per_formula_unit": {"C9H9ClN4O": 1}, "dimensions_of_bonding": 0, "is_polar": false, "nearest_neighbours_Å": {"H–N": 1.02, "C–H": 1.08, "C–O": 1.23, "C–N": 1.3, "C–C": 1.39, "C–Cl": 1.74}, "neighbours": {"C1": "2 N at 1.30 and 1.36 Å and 1 C at 1.47 Å", "C2": "3 H at 1.09 Å and 1 C at 1.47 Å", "C3": "1 O at 1.23 Å and 2 N at 1.37 and 1.39 Å", "C4, C6, C7 and C9": "1 H at 1.08 Å and 2 C at 1.39 to 1.40 Å (C–C–C 119 to 120°)", "C5": "2 C at 1.39 and 1.40 Å and 1 N at 1.41 Å", "C8": "2 C at 1.39 Å (121° apart) and 1 Cl at 1.74 Å", "H1, H2, H3, H5, H6, H7 and H8": "1 C at 1.08 to 1.09 Å", "H4 and H9": "1 N at 1.02 Å, facing 1 O at 2.01 to 2.11 Å (N–H···O 131 to 152°)", "O": "1 C at 1.23 Å", "N1 and N3": "2 C at 1.36 to 1.41 Å and 1 N at 1.39 Å", "N2": "1 C at 1.30 Å and 1 N at 1.39 Å (C–N–N 105°)", "N4": "2 H at 1.02 Å (105° apart) and 1 N at 1.39 Å", "Cl": "1 C at 1.74 Å"}, "lowest_mixture_of_other_formulas": [{"formula": "C", "share_of_atoms": 0.312}, {"formula": "NH4Cl", "space_group": "P-43m", "share_of_atoms": 0.25, "formation_energy_eV_per_atom": -0.706, "structure_is_from": "the Materials Project"}, {"formula": "NH4CH2O2N", "space_group": "Ibam", "share_of_atoms": 0.229, "formation_energy_eV_per_atom": -0.731, "structure_is_from": "the Materials Project"}, {"formula": "C3H6N6", "space_group": "P2_1/c", "share_of_atoms": 0.208, "formation_energy_eV_per_atom": -0.23}], "energy_above_that_mixture_meV_per_atom": 288}, "measured": ["Measured at an unlisted temperature: a = 4.013 Å, b = 11.691 Å, c = 11.986 Å, α = 117.09°, β = 90.79° and γ = 91.89° (Thamotharan et al., Acta Crystallographica E, 2003; COD 2202550). The relaxed volume is 8.4% smaller. In the measured cell, the relaxed fractional coordinates put every atom but H within 0.12 Å of its measured place, and every H within 0.27 Å. A measured place of H is often rough, above all where it was found with X-rays, which hardly see H and put it too near the atom that it is bonded to.", "Measured: volume 10.42 Å³/atom (293 K, diffraction)."], "structure": {"cell": {"a": 3.844, "b": 11.478, "c": 11.678, "alpha": 116.84, "beta": 91.25, "gamma": 93.46}, "sites": [["C", "2i", 0.0447, 0.1462, 0.3319], ["C", "2i", 0.0568, 0.0858, 0.4193], ["C", "2i", 0.1204, 0.1717, 0.1546], ["C", "2i", 0.1377, 0.5973, 0.8676], ["C", "2i", 0.1569, 0.6147, 0.757], ["C", "2i", 0.2455, 0.4831, 0.865], ["C", "2i", 0.2849, 0.5185, 0.646], ["C", "2i", 0.3757, 0.3883, 0.7545], ["C", "2i", 0.3978, 0.4053, 0.6446], ["H", "2i", 0.0532, 0.8507, 0.4902], ["H", "2i", 0.0361, 0.6709, 0.9537], ["H", "2i", 0.0883, 1.0103, 0.6246], ["H", "2i", 0.1675, 0.9056, 0.0926], ["H", "2i", 0.2306, 0.4674, 0.9494], ["H", "2i", 0.3257, 0.0708, 0.4382], ["H", "2i", 0.292, 0.5327, 0.5608], ["H", "2i", 0.5027, 0.3325, 0.5584], ["H", "2i", 0.4586, 0.0141, 0.8905], ["O", "2i", 0.2116, 0.1537, 0.0478], ["N", "2i", 0.0481, 0.7283, 0.7541], ["N", "2i", 0.0946, 0.7453, 0.645], ["N", "2i", 0.1747, 0.0919, 0.2126], ["N", "2i", 0.3394, 0.9756, 0.1601], ["Cl", "2i", 0.49, 0.7529, 0.2436]], "relaxed_in": "r²SCAN+rVV10", "before_relaxation": {"source": "a measured one from the Crystallography Open Database", "space_group": "P-1", "cell": {"a": 4.013, "b": 11.691, "c": 11.986, "alpha": 117.09, "beta": 90.79, "gamma": 91.89}, "sites": [["C", "2i", 0.0425, 0.1435, 0.3273], ["C", "2i", 0.0533, 0.0823, 0.4117], ["C", "2i", 0.1179, 0.1695, 0.1549], ["C", "2i", 0.1354, 0.6003, 0.8641], ["C", "2i", 0.1598, 0.6184, 0.7572], ["C", "2i", 0.2467, 0.4881, 0.8613], ["C", "2i", 0.2941, 0.5247, 0.6499], ["C", "2i", 0.3809, 0.3956, 0.7536], ["C", "2i", 0.4069, 0.4133, 0.648], ["H", "2i", 0.0387, 0.8618, 0.5094], ["H", "2i", 0.0454, 0.6628, 0.9364], ["H", "2i", 0.0747, 0.9978, 0.6259], ["H", "2i", 0.189, 0.916, 0.094], ["H", "2i", 0.2311, 0.475, 0.932], ["H", "2i", 0.2804, 0.0667, 0.4249], ["H", "2i", 0.3086, 0.5368, 0.5786], ["H", "2i", 0.4994, 0.351, 0.5761], ["H", "2i", 0.5, 0.018, 0.88], ["O", "2i", 0.2044, 0.1517, 0.0501], ["N", "2i", 0.0474, 0.7316, 0.7554], ["N", "2i", 0.0942, 0.7484, 0.6481], ["N", "2i", 0.1714, 0.0902, 0.2101], ["N", "2i", 0.332, 0.9728, 0.1567], ["Cl", "2i", 0.4828, 0.7449, 0.2466]]}}, "notes_on_the_results": {"notes": ["DFT reaches this structure both by itself and after a learned potential has taken the relaxation's first steps. No distortion of lower symmetry was looked for, except any that an order of spins or orbitals brings, so the crystal may be unstable against one.", "Its volume ends 8% smaller than in the measured structure from which it began. The calculation leaves out thermal and zero-point expansion.", "The strongest bonds, judged by their lengths, form separate C₉H₉ON₄Cl groups, and the shortest contact between those is H–O at 2.01 Å. Between atoms other than H it is O–N at 2.88 Å.", "No moments survive from a start with parallel spins.", "The band gap is indirect, from a point near k = (0.27, 0.55, −0.27) to the zone-boundary point k = (0.5, −0.5, 0.5). The least direct gap lies at the zone-boundary point k = (0.5, −0.5, 0.5). Here k is in the reciprocal axes of the conventional cell."]}, "run_times": {"relaxation_and_ground_state": ["The learned potential PET-MAD, first guess at the structure, which DFT may not use (48 atoms): 29 s on 4 vCPUs (AMD EPYC).", "r²SCAN+rVV10 single point, 2 runs (48 atoms, 20 k-points, spin-polarised): 12 to 13 s each on 16 vCPUs (AMD EPYC).", "r²SCAN+rVV10 relaxation, 4 runs (48 atoms): from 7 s (20 k-points, 2 steps) to 37 s (20 k-points, 16 steps) on 16 vCPUs (AMD EPYC), summing to 90 s.", "r²SCAN+rVV10 single point with band energies, 2 runs (48 atoms, 20 k-points): 12 s (bands at 105 k-points) and 12 s (bands at 38 k-points) on 16 vCPUs (AMD EPYC).", "Together these used 39 vCPU-minutes."]}}